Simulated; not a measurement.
{"formula": "CuMnHfSe4", "space_group": "Imma", "property": "band gap", "method": {"name": "HSE06, without phonons or spin–orbit coupling", "program": "dft", "known_error": "In our tests HSE06 and r²SCAN disagreed on which magnets are half-metals, as on Co₂MnSi and Co₂FeSi, and we have no test of one spin's gap against measurement."}, "notes": ["HSE06 exaggerates a metal's splitting of the spins, and can make a half-metal of one that really has no such gap, or no moments.", "The calculation keeps the crystal's symmetry, so it could miss a gap that needs orbitals or charges to order, or atoms to pair.", "The remaining notes are on the crystal's structure and ground state.", "Without a U, r²SCAN can turn an insulating sulfide or selenide with moments into a metal, as r²SCAN did GaV₄S₈ in our tests, though most such metals had no gap in HSE06 either.", "r²SCAN can give a metal moments that are too large, or that the real one lacks, and can choose the wrong order."], "values": {"band_gap_eV": 0.0, "gap_of_one_spin_eV": 0.77}, "structure": {"cell": {"a": 7.581, "b": 7.627, "c": 10.73}, "sites": [["Cu", "4e", 0, 0.25, 0.6181], ["Mn", "4a", 0, 0, 0], ["Hf", "4c", 0.25, 0.25, 0.25], ["Se", "8h", 0, 0.004, 0.2469], ["Se", "8i", 0.236, 0.25, 0.0023]], "relaxed_in": "r²SCAN", "starting_structure": "a calculated one, made by putting other elements into a structure from the Materials Project or the Crystallography Open Database and relaxing it with the learned potential PET-OMat"}, "ground_state": {"method": "r²SCAN", "program": "dft", "energy_above_hull_meV_per_atom": 22, "band_gap_eV": 0.0, "band_gap_with_spin_orbit_eV": 0.0, "magnetic_order": "ferromagnetic"}, "notes_on_the_results": {"notes": ["The valence and conduction bands overlap, by at least 0.51 eV.", "It is a half-metal in HSE06: the minority spin has a gap of 0.77 eV, with the Fermi level about 0.2 eV above the gap's lower edge.", "In r²SCAN it isn't a half-metal."]}, "run_times": {"this_property": ["HSE06 single point with band energies (14 atoms, 48 k-points, bands at 13 k-points, spin-polarised): 2.1 min on 16 vCPUs (AMD EPYC).", "HSE06 single point with band energies (14 atoms, 48 k-points, bands at 13 k-points, spin-polarised): 92 s on 32 vCPUs (AMD EPYC).", "PBEsol+U single point, 2 runs (14 atoms, 2×2×2 k-mesh, spin-polarised): 6 to 10 s each on 4 vCPUs (AMD EPYC).", "PBEsol+U search for the lowest filling of the orbitals (14 atoms, 2×2×2 k-mesh, spin-polarised, light settings): 14 s on 4 vCPUs (AMD EPYC).", "Together these used 85 vCPU-minutes."]}}